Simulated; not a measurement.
{"formula": "Cs2SnICl3", "space_group": "I4mm", "property": "band gap", "method": {"name": "HSE06, without phonons or spin–orbit coupling, but for the values that name the coupling", "program": "dft", "known_error": "In our tests on 31 oxides and halides of Zn, Cd, Ga, In, Ge, Sn or Sb, HSE06's gap was nearly always narrower than the measured one, by 0.55 eV on average."}, "notes": ["The change that spin–orbit coupling makes to the gap is from HSE06 made self-consistent with it.", "If this is a halide perovskite, its gap with the coupling is far too narrow: in our tests by 0.5 eV with germanium, and in static cubic cells by 1.1 to 2.1 with tin and 1.5 with lead.", "Coordinates of k are in the reciprocal axes of the conventional cell."], "structure": {"cell": {"a": 5.536, "c": 18.165}, "sites": [["Cs", "2a", 0, 0, 0], ["Cs", "2a", 0, 0, 0.2682], ["Sn", "2a", 0, 0, 0.6188], ["I", "2a", 0, 0, 0.7988], ["Cl", "2a", 0, 0, 0.4703], ["Cl", "4b", 0, 0.5, 0.1243]], "relaxed_in": "r²SCAN+rVV10", "starting_structure": "a calculated one from the Open Quantum Materials Database"}, "values": {"band_gap_eV": 2.05, "gap_type": "direct", "valence_top_at": "zone-boundary point k = (0.5, 0.5, 0)", "conduction_bottom_at": "zone-boundary point k = (0.5, 0.5, 0)", "least_direct_gap_eV": 2.05, "band_gap_with_spin_orbit_eV": 1.87, "least_direct_gap_with_spin_orbit_eV": 1.87}, "ground_state": {"method": "r²SCAN+rVV10", "program": "dft", "energy_above_hull_meV_per_atom": 22, "band_gap_eV": 1.64, "band_gap_with_spin_orbit_eV": 1.47, "magnetic_order": "none"}, "run_times": {"this_property": ["HSE06 single point with band energies, 2 runs (7 atoms, bands at 1 k-point): 10 s (3×3×3 k-mesh) and 11 s (32 k-points) on 16 vCPUs (AMD EPYC).", "HSE06+SOC single point with band energies (7 atoms, 3×3×3 k-mesh, bands at 1 k-point): 50 s on 16 vCPUs (AMD EPYC).", "Together these used 19 vCPU-minutes."]}}